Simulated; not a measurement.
{"formula": "EuBN2", "space_group": "R-3c", "property": "magnetic moments under pressure", "method": {"name": "r²SCAN, from cells of slightly less and more volume with the shape and atoms relaxed, at 0 K", "program": "dft", "known_error": "In our tests of r²SCAN on three strongly magnetic metals, the net moment's fall with pressure was within 12% of the measured one in two of them, but three times too small in YFe₂, and in 29 crystals whose d ln m/d ln V was 1 or more, another meta-GGA found no magnetic order in half, and typically differed by a factor of two in the rest."}, "notes": ["The remaining notes are on the crystal's structure and ground state.", "r²SCAN can make the volume of a compound of divalent Eu 5% too small. It also binds trivalent Eu too weakly, by about 0.6 eV for each Eu atom beyond its usual error, in our test against measurement.", "r²SCAN can choose the wrong magnetic order in a metal."], "caution": "The crystal's structure or ground state is in some doubt; see the notes after the results.", "values": {"log_moment_slope_with_log_volume": 0.21, "hydrostatic_bulk_modulus_GPa": 119}, "structure": {"cell": {"a": 11.944, "c": 6.933}, "sites": [["Eu", "18e", 0.4499, 0, 0.25], ["B", "18e", 0.1214, 0, 0.25], ["N", "18e", 0.2435, 0, 0.25], ["N", "18e", 0.8762, 0, 0.25]], "relaxed_in": "r²SCAN", "starting_structure": "a measured one from the Crystallography Open Database"}, "ground_state": {"method": "r²SCAN", "program": "dft", "energy_above_hull_meV_per_atom": 0, "magnetic_order": "ferromagnetic"}, "notes_on_the_results": {"notes": ["With 2% less and more volume (steps of 0.02 in ln V), and the shape and atoms relaxed, in the same magnetic order, the pressure changes by +2.49 and −2.26 GPa, which is a bulk modulus of 119 GPa. Each 1% of volume changes a by 0.17% and c by 0.67%.", "The integral of the spin density's size, which is 1.72 μB per atom, changes by −0.41% when squeezed and by +0.43% when stretched, so d ln m/d ln V is 0.21. The net moment doesn't change.", "The remaining notes are on the crystal's structure and ground state.", "Learned potentials relaxed some other structures of this formula and put them higher, and DFT didn't calculate them, so one may still be lower.", "Its Eu has a moment of about 6 μB, which marks it as trivalent, or nearly so. The real trivalent ion has no moment in its ground state, since its orbital moment, which is left out here, cancels its spin. r²SCAN also puts its one empty majority-spin 4f level at or just above the Fermi level, which closes any real gap or makes it far too narrow.", "r²SCAN puts europium's filled 4f states too high, which often closes a gap, and then makes its magnetic order unreliable. In that functional the crystal's electrons nearly fill whole bands, so the real one may well be a semiconductor."]}, "run_times": {"this_property": ["r²SCAN relaxation in a fixed cell, 5 runs (24 atoms, 7×7×7 k-mesh, spin-polarised): from 24 s (1 step) to 84 s (5 steps) on 16 vCPUs (AMD EPYC), summing to 3.9 min."]}}